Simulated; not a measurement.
{"formula": "Cs2K3TlCl6", "space_group": "C2/m", "property": "band gap", "method": {"name": "HSE06, without phonons or spin–orbit coupling, but for the values that name the coupling", "program": "dft", "known_error": "In our tests on ten halides of Tl or Pb, HSE06 without spin–orbit coupling missed the measured gap by 0.3 eV on average, either way."}, "notes": ["The change that spin–orbit coupling makes to the gap is from HSE06 made self-consistent with it.", "In our tests on five halides of Tl or Pb, HSE06's gap with the coupling was 0.4 to 1.0 eV narrower than the measured one.", "Coordinates of k are in the reciprocal axes of the conventional cell."], "structure": {"cell": {"a": 20.099, "b": 4.54, "c": 9.263, "beta": 104.74}, "sites": [["Cs", "4i", 0.3343, 0, 0.1686], ["K", "2a", 0, 0, 0], ["K", "4i", 0.3333, 0, 0.6636], ["Tl", "2c", 0, 0, 0.5], ["Cl", "4i", 0.1593, 0, 0.1019], ["Cl", "4i", 0.1676, 0, 0.5635], ["Cl", "4i", 0.4931, 0, 0.7496]], "relaxed_in": "r²SCAN+rVV10", "starting_structure": "a calculated one from the Alexandria database"}, "values": {"band_gap_eV": 5.22, "gap_type": "indirect", "valence_top_at": "zone-boundary point k = (1, 0, −0.5)", "conduction_bottom_at": "zone-boundary point k = (0, 0, 0.5)", "least_direct_gap_eV": 5.29, "least_direct_gap_at": "zone-boundary point k = (0, 0, 0.5)", "band_gap_with_spin_orbit_eV": 4.95, "gap_type_with_spin_orbit": "indirect, but nearly direct", "least_direct_gap_with_spin_orbit_eV": 4.97}, "ground_state": {"method": "r²SCAN+rVV10", "program": "dft", "energy_above_hull_meV_per_atom": 32, "band_gap_eV": 4.56, "band_gap_with_spin_orbit_eV": 4.28, "magnetic_order": "none"}, "run_times": {"this_property": ["HSE06 single point with band energies, 2 runs (12 atoms): 9 s (10 k-points, bands at 1 k-point) and 21 s (15 k-points, bands at 7 k-points) on 16 vCPUs (Intel Xeon).", "HSE06+SOC single point with band energies (12 atoms, 10 k-points, bands at 1 k-point): 21 s on 16 vCPUs (AMD EPYC).", "Together these used 14 vCPU-minutes."]}}